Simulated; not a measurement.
{"formula": "Li2TcO4", "space_group": "I-42d", "property": "effective masses", "method": {"name": "r²SCAN without spin–orbit coupling or phonons, as the bare bands' conductivity masses, averaged over each edge's carriers at 300 K", "program": "The DFT code and BoltzTraP2 26.3.1", "known_error": "We have no test on magnets or on bands as narrow as its holes', whose masses depend strongly on the functional, and whose real carriers often hop as small polarons."}, "notes": ["A carrier's mass is the harmonic mean over directions.", "The distance to the next band is the least at one k-point, among the states within 0.1 eV of the edge.", "A density-of-states mass is that of one band with both spins which would hold as many carriers.", "The moments are held in their order, which a real crystal may have lost at 300 K. Another order, even of nearly the same energy, can halve or double a heavy mass.", "The remaining notes are on the crystal's structure and ground state.", "r²SCAN can choose the wrong magnetic order, or give one to a crystal that really has none."], "caution": "Some of these results are doubtful; see the notes after them.", "values": {"electron_mass_mₑ": 2.4, "electron_masses_by_direction_mₑ": {"in the ab plane": 2.7, "along c": 2.1}, "electron_density_of_states_mass_mₑ": 1.3, "effective_density_of_conduction_states_at_300_K_per_cm3": 3.8e+19, "conduction_bottom_at": "Γ", "distance_to_the_next_conduction_band_of_its_spin_eV": 0.49, "distance_to_the_conduction_bottom_of_the_other_spin_eV": 0.43, "hole_mass_mₑ": 7.2, "hole_masses_by_direction_mₑ": {"in the ab plane": 19, "along c": 3.2}, "hole_density_of_states_mass_mₑ": 5.1, "effective_density_of_valence_states_at_300_K_per_cm3": 2.9e+20, "valence_top_at": "Γ", "distance_to_the_next_valence_band_of_its_spin_eV": 0.0, "distance_to_the_valence_top_of_the_other_spin_eV": 2.75}, "structure": {"cell": {"a": 7.13, "c": 6.662}, "sites": [["Li", "8d", 0.3755, 0.25, 0.125], ["Tc", "4a", 0, 0, 0], ["O", "16e", 0.0271, 0.7127, 0.3834]], "relaxed_in": "r²SCAN", "starting_structure": "a calculated one from the Open Quantum Materials Database"}, "ground_state": {"method": "r²SCAN", "program": "dft", "energy_above_hull_meV_per_atom": 53, "magnetic_order": "ferromagnetic", "kind_of_order_is_decided_in_this_method": false}, "notes_on_the_results": {"notes": ["The gap of these bands, 0.16 eV, is well under HSE06's, 1.60, but HSE06 can overstate the gaps of such compounds, so either may be the nearer.", "The real crystal may be a metal, without these band edges.", "The remaining notes are on the crystal's structure and ground state.", "The magnetic order is undecided, since the lowest states are too close to rank with confidence.", "The gap depends on the order: in r²SCAN and on the same k-points, another state, with opposed spins and no net moment, has a gap that is 0.19 eV wider.", "Without a U, the gap in r²SCAN of a compound with moments on an open d shell can be several times too narrow."]}, "run_times": {"this_property": ["r²SCAN single point with band energies, 5 runs (14 atoms, 256 k-points, spin-polarised): from 12 s (bands at 40 k-points) to 64 s (bands at 320 k-points) on 16 vCPUs (Intel Xeon), summing to 2.4 min.", "BoltzTraP2, band interpolation and Boltzmann transport (14 atoms, 5 bands, 182 irreducible k-points): 4 s on 4 vCPUs (AMD EPYC).", "Together these used 38 vCPU-minutes."]}}